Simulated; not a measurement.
{"formula": "ErMn4Al8", "space_group": "I4/mmm", "property": "surface energy and work function", "of": {"face": "(1 1 0)", "termination": "half a plane of Mn, with 2 Al at 0.99 Å beneath it as cut"}, "method": {"name": "r²SCAN on a slab", "program": "our DFT code", "known_error": "In our r²SCAN tests on four faces of Fe and Ni, work functions were 0.25 to 1.0 eV too low, and Fe's mean surface energy matched measurement; other magnets' are untested."}, "notes": ["The slab was started in the crystal's magnetic order, and no other was tried at the face.", "The surface stress is rough: in our test on one face of a metal, it went from 0.8 to 1.9 N/m with the mesh and the thickness.", "The moments are sizes, for each element's outermost atoms, however deep those lie. Each is within a sphere whose radius is about 0.4 of its atom's shortest bond, so a change in that bond at the face changes the value by that alone.", "The cut leaves half of one plane on each side, and a face that ends in a whole plane can have very different values.", "The cut breaks 31.4 Al–Al (2.81 to 3.22 Å), 25.1 Mn–Al (2.57 to 2.68 Å) and 6.3 Er–Mn (3.38 Å) bonds per nm², for the two new faces together.", "The slab is bare and stoichiometric. A learned potential (PET-OMat) chose its cut and starting positions, from which r²SCAN relaxed it. A reconstruction may have been missed, and no other thickness was tried.", "The remaining notes are on the crystal's structure and ground state.", "Er is calculated as trivalent, with its 4f electrons held in the core, so their moment and levels are left out. Its PAW file is pslibrary's, regenerated with an added f projector that was set by agreement with VASP.", "A non-collinear magnetic order, of which none was calculated, may be lower.", "r²SCAN can give a metal moments that are too large, or that the real one lacks, and can choose the wrong order."], "caution": "The crystal's structure or ground state is in some doubt; see the notes after the results.", "structure": {"cell": {"a": 8.864, "c": 5.077}, "sites": [["Er", "2a", 0, 0, 0], ["Mn", "8f", 0.25, 0.25, 0.25], ["Al", "8i", 0.3414, 0, 0], ["Al", "8j", 0.2795, 0.5, 0]], "relaxed_in": "r²SCAN", "starting_structure": "a calculated one from the Materials Project", "slab": {"atoms": 52, "thickness_A": 12.5, "surface_cell": {"a": 5.08, "b": 12.54, "gamma": 90.0}}}, "values": {"surface_energy_J_per_m2": 1.79, "work_function_eV": 4.36, "tensile_surface_stress_averaged_over_directions_N_per_m": 1.0, "outer_atoms_move_out_from_slab_middle_A": {"Mn": 0.11}, "moment_within_spheres_of_topmost_atoms_μB": {"Mn": 3.85}, "their_moment_within_spheres_in_the_crystal_μB": {"Mn": 2.71}}, "ground_state": {"method": "r²SCAN", "program": "our DFT code", "energy_above_hull_meV_per_atom": 0, "magnetic_order_without_4f_moments": "antiferromagnetic"}, "notes_on_the_results": {"notes": ["Another cut of this face gives 1.78 J/m², as the mean of its two sides.", "The remaining notes are on the crystal's structure and ground state.", "Against the structure on which the magnetic orders were first compared, the lowest one's relaxation strains the crystal by up to 2.4% and shifts atoms by up to 0.04 Å."]}, "run_times": {"this_property": ["The learned potential PET-OMat, first guess at the structure, which DFT may not use (26 atoms): 12 s on 4 vCPUs (AMD EPYC).", "The learned potential PET-OMat, screening and relaxations of candidate slabs, 4 runs: from 36 s (at most 96 atoms, 1 face) to 3.5 min (at most 191 atoms, 6 faces) on 16 vCPUs (AMD EPYC), summing to 7.0 min.", "Our DFT code, r²SCAN relaxation in a fixed cell, 5 runs (spin-polarised, cell with vacuum): from 1.9 min (52 atoms, 24 k-points, 5 steps) to 6.9 min (78 atoms, 20 k-points, 5 steps) on 16 vCPUs (AMD EPYC), summing to 20 min.", "Our DFT code, r²SCAN single point, 8 runs (spin-polarised): from 62 s (26 atoms, 616 k-points) to 11 min (78 atoms, 42 k-points, cell with vacuum) on 16 vCPUs (AMD EPYC), summing to 28 min.", "Together these used 15 vCPU-hours.", "These runs were for 5 cuts of its faces together."]}}